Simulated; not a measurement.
{"material": "amorphous Si₆₂Sr₃₂Al₆ oxide", "nominal_atomic_percent": {"Al": 2.26, "O": 62.26, "Si": 23.4, "Sr": 12.08}, "how_its_cells_were_made": "The learned potential PET-MAD-S 1.6 cooled 6 melts of about 99 atoms (starting temperature 3900 to 4300 K) at 86 to 95 K/ps, with its pressure corrected to DFT's, to 45% of their starting temperature, and then to 300 K in a few ps. VASP, in r²SCAN+rVV10 without spin, then relaxed each glass's atoms and volume at 0 K. Springs kept the hot anions from pairing. So fast a quench leaves more disorder than a real glass has, and the composition may really crystallise or unmix.", "cell": "Number 5 of 6. One cell's values scatter about the glass's.", "atoms_in_the_cell": {"Al": 2, "O": 61, "Si": 23, "Sr": 12}, "structure": {"method": "A learned potential's quench, last relaxed in r²SCAN+rVV10 by our DFT code.", "cubic_cell_side_angstrom": 11.273, "positions_angstrom": {"Al": [[4.46, 7.82, 7.7], [9.51, 5.45, 0.64]], "O": [[6.55, 0.77, 7.79], [4.41, 10.06, 10.15], [2.8, 7.33, 8.05], [0.65, 7.4, 9.47], [5.46, 7.13, 2.7], [9.49, 6.99, 1.52], [10.01, 10.84, 9.24], [2.85, 7.39, 2.63], [10.83, 4.68, 1.56], [1.37, 0.95, 4.33], [0.85, 9.62, 4.6], [6.19, 3.06, 1.73], [4.93, 4.73, 4.79], [7.89, 4.83, 0.74], [9.8, 9.03, 5.76], [8.77, 10.57, 0.26], [6.48, 3.0, 10.35], [1.96, 4.84, 2.97], [2.03, 9.63, 9.02], [7.25, 3.92, 6.99], [0.37, 4.41, 8.3], [6.55, 0.02, 1.28], [3.24, 2.13, 6.47], [6.03, 2.06, 5.46], [1.64, 5.79, 0.43], [1.78, 11.09, 6.6], [4.24, 7.89, 0.38], [10.52, 2.58, 3.91], [0.17, 10.27, 0.24], [9.82, 5.92, 10.22], [9.8, 2.51, 8.4], [2.8, 6.19, 5.11], [2.06, 0.87, 0.12], [3.92, 0.89, 2.51], [4.52, 9.48, 2.43], [0.56, 8.38, 7.08], [9.6, 7.63, 8.17], [10.19, 11.26, 4.29], [5.02, 7.11, 6.2], [2.08, 10.29, 1.98], [9.93, 8.5, 10.64], [7.71, 9.03, 2.17], [5.28, 7.66, 9.24], [3.97, 4.99, 7.31], [6.63, 9.03, 11.07], [0.11, 0.82, 2.05], [8.19, 7.04, 3.82], [0.43, 2.62, 10.27], [3.13, 2.97, 10.14], [10.19, 6.31, 6.1], [3.3, 10.46, 4.42], [8.29, 1.6, 5.97], [3.29, 0.6, 8.59], [8.48, 2.28, 0.65], [10.07, 8.91, 3.06], [1.78, 3.17, 1.16], [6.85, 10.73, 5.28], [0.57, 6.87, 3.63], [0.94, 1.78, 7.86], [4.24, 9.56, 7.54], [7.96, 3.7, 4.34]], "Si": [[1.53, 8.24, 8.36], [11.18, 1.21, 3.62], [0.06, 2.91, 8.71], [1.86, 10.81, 5.02], [2.06, 6.35, 3.69], [2.37, 1.18, 7.36], [7.41, 3.04, 5.68], [7.35, 10.0, 0.89], [7.25, 3.32, 0.5], [10.29, 7.33, 9.62], [10.05, 10.12, 10.64], [3.53, 10.28, 8.78], [1.11, 11.27, 1.1], [4.21, 5.67, 5.87], [4.29, 7.89, 2.02], [1.21, 4.66, 1.48], [3.51, 10.68, 2.79], [5.17, 8.62, 10.51], [10.51, 9.64, 4.41], [6.82, 0.73, 6.21], [1.87, 2.46, 10.98], [10.37, 7.75, 6.68], [8.81, 7.9, 2.64]], "Sr": [[8.15, 1.25, 9.73], [10.23, 0.45, 7.02], [4.8, 1.44, 0.34], [10.17, 5.03, 4.04], [6.23, 8.59, 4.54], [9.18, 4.93, 7.92], [6.55, 5.14, 3.02], [3.72, 2.71, 4.2], [7.91, 1.49, 2.88], [0.69, 7.92, 1.36], [5.14, 2.98, 8.05], [2.4, 5.27, 9.31]]}}, "density": {"method": "The volume that VASP's r²SCAN+rVV10 gave after the learned potential's quench.", "known_error": "It was 4% from the measured density (root mean square) in 45 oxide glasses and dense films.", "g_per_cm3": 3.16}, "thermal_conductivity": {"method": "Calculated by the harmonic theory of Allen and Feldman, in r²SCAN+rVV10 without spin, by our plane-wave PAW DFT code. That relaxed the cell's atoms again at its volume, to 0.003 eV/Å, and found its force constants by perturbation theory, at 500 eV and Γ. They were interpolated to 4×4×4 wavevectors, with the long-ranged forces of the Born charges. A mode's diffusivity sums its couplings to the others by the heat flux, and we gave that sum's delta function a Gaussian's standard deviation of 1.3 meV, which is four spacings of the lower half of the modes. The modes have Bose–Einstein statistics, and the structure is frozen at every temperature. Anharmonicity, the long free paths of sound waves, any electrons' heat and a film's interfaces are left out.", "known_error": "It usually reads low, and it failed its check on films. For about 55 bulk oxide glasses at room temperature, it gave a median 0.8 of the measured value, and 0.65 to 1.1 for eight in ten. About a quarter of those were measured as diffusivities, which we multiplied by our own heat capacities. For 19 oxide and nitride films the median was 0.8 too, but that range was 0.5 to 1.6, and it predicted the changes between one laboratory's films no better than assuming none. In–Zn and In–Ga–Zn oxides read 0.45 to 0.75, and no oxide of Hf or Zr could be checked. Other temperatures are nearly unchecked, and the cold values can be much lower still, as Si₃N₄'s was at 100 K.", "at_300_k_w_per_m_k": 0.636, "along_x_y_and_z_at_300_k_w_per_m_k": [0.587, 0.602, 0.72], "by_temperature_w_per_m_k": {"100 K": 0.366, "150 K": 0.472, "200 K": 0.544, "250 K": 0.597, "300 K": 0.636, "400 K": 0.692, "500 K": 0.728, "600 K": 0.752}}, "dielectric_response": {"method": "Perturbation theory in r²SCAN+rVV10 by our DFT code, on a shifted 2×2×2 mesh, with the ions' part from the harmonic modes at Γ. One soft mode can dominate that part in a cell.", "known_error": "These weren't themselves checked against measurements. In 356 oxide cells both constants were a median 2% above those of a method in VASP, whose static constant erred by about 25% against measured oxides. That one was 1.6 to 1.8 times too high for five of nine films with much La or Zr, and only 0.4 to 0.6 of the four highest measured constants, those of Nb₂O₅, SrTa₂O₆, LaLuO₃ and a bismuth borate.", "electronic_dielectric_constant": 2.51, "static_dielectric_constant": 7.15, "mean_born_charges_e": {"Al": 2.67, "O": -1.71, "Si": 3.03, "Sr": 2.43}}, "run_times": ["r²SCAN+rVV10 relaxation, perturbation theory with a field and Allen–Feldman sums in our DFT code (98 atoms): 466 s on 16 vCPUs (AMD EPYC)."]}